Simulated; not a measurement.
{"formula": "ScCrV2O6", "space_group": "P1", "property": "band gap and magnetic moments under pressure", "method": {"name": "r²SCAN+U (U = 1 eV on Cr and 1 eV on V), from cells of slightly less and more volume with the shape and atoms relaxed, at 0 K", "program": "dft", "known_error": "In our tests of r²SCAN on nine mostly stiff crystals without moments, the gap's dE/d ln V was on average 1.0 eV from the measured one and its dE/dP 7 meV per GPa, though a soft crystal's error per GPa can be many times that, and those tests say nothing of a magnet's slopes."}, "notes": ["The remaining notes are on the crystal's structure and ground state.", "In our tests on oxides, the gap in r²SCAN with a U missed measured ones by 0.5 eV on average, and was about as often too wide as too narrow.", "r²SCAN+U can choose the wrong magnetic order, or give one to a crystal that really has none.", "With a U, an order of the d orbitals can distort a crystal far more than it really does."], "caution": "The crystal's structure or ground state is in some doubt; see the notes after the results.", "values": {"gap_slope_with_pressure_meV_per_GPa": -7.1, "gap_slope_with_log_volume_eV": 1.51, "least_direct_gap_slope_with_log_volume_eV": 1.47, "log_moment_slope_with_log_volume": 0.3, "hydrostatic_bulk_modulus_GPa": 212}, "structure": {"cell": {"a": 5.076, "b": 5.089, "c": 5.47, "alpha": 90.7, "beta": 117.23, "gamma": 119.34}, "sites": [["Sc", "1a", 0, 0, 0], ["Cr", "1a", 0.9767, 0.4901, 0.4682], ["V", "1a", 0.5745, 0.2934, 0.8683], ["V", "1a", 0.5851, 0.7991, 0.3888], ["O", "1a", 0.0801, 0.891, 0.6669], ["O", "1a", 0.0946, 0.6878, 0.1859], ["O", "1a", 0.4634, 0.575, 0.6787], ["O", "1a", 0.4947, 0.4118, 0.1834], ["O", "1a", 0.7668, 0.0966, 0.1741], ["O", "1a", 0.7726, 0.1966, 0.6693]], "relaxed_in": "r²SCAN+U (U = 1 eV on Cr and 1 eV on V)", "starting_structure": "a calculated one from the Alexandria database"}, "ground_state": {"method": "r²SCAN+U", "program": "dft", "energy_above_hull_meV_per_atom": 34, "band_gap_eV": 1.38, "magnetic_order": "antiferromagnetic"}, "notes_on_the_results": {"notes": ["With 2% less and more volume (steps of 0.02 in ln V), and the shape and atoms relaxed, in the same magnetic order, the pressure changes by +4.42 and −4.07 GPa, which is a bulk modulus of 212 GPa. Each 1% of volume changes a by 0.31%, b by 0.29% and c by 0.38%, and the angles too.", "The r²SCAN+U gap changes by −34 meV when squeezed and by +27 meV when stretched, so dE/d ln V is 1.51 eV and dE/dP is −7.1 meV per GPa.", "The least direct gap changes by −31 meV when squeezed and by +28 meV when stretched, so its dE/d ln V is 1.47 eV and its dE/dP is −6.9 meV per GPa.", "The integral of the spin density's size, which is 0.70 μB per atom, changes by −0.60% when squeezed and by +0.59% when stretched, so d ln m/d ln V is 0.30.", "The remaining notes are on the crystal's structure and ground state.", "The crystal's relaxation began in space group R3 with 10 atoms in the primitive cell, and didn't keep that symmetry.", "Against the structure on which the magnetic orders were first compared, the lowest one's relaxation strains the crystal by up to 1.2% and shifts atoms by up to 0.06 Å."]}, "run_times": {"this_property": ["r²SCAN+U relaxation in a fixed cell, 9 runs (20 atoms, 192 k-points, spin-polarised): from 61 s (2 steps) to 2.4 min (6 steps) on 16 vCPUs (AMD EPYC), summing to 17 min.", "r²SCAN+U single point with band energies, 3 runs (20 atoms, 192 k-points, spin-polarised): from 41 s (bands at 89 k-points) to 58 s (bands at 90 k-points) on 16 vCPUs (AMD EPYC), summing to 2.6 min.", "Together these used 5.2 vCPU-hours."]}}